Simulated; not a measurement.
{"formula": "PtSe", "space_group": "P4_2/mmc", "property": "phonon spectrum", "method": {"name": "harmonic phonons by finite displacements in r²SCAN", "program": "The DFT code for the forces and phonopy 4.13 for the interpolation, with our own scripts for the force constants and sums", "known_error": "In our tests of r²SCAN on insulators without moments, the highest optical frequency at Γ, without any longitudinal shift, was typically 1.3% from the measured one (91 crystals) and the entropy at 298 K 1.2% (62), with nine in ten within about 6 and 4%, but one soft polar mode was 30% too low."}, "notes": ["The force constants are from frozen waves at 12 distinct wavevectors, on a superlattice that is at least 12 Å across.", "The LO–TO splitting is from Born charges and ε∞ found by perturbation theory with r²SCAN.", "The sums over the modes are given whether or not the crystal survives to each temperature, and leave out anharmonicity and thermal expansion.", "An instability between the calculated wavevectors could be missed, as could a weak one to a uniform strain.", "The Debye temperature is that of a Debye spectrum with the same mean frequency, and can lie far from the usual one, which rests on the sound waves.", "The dispersion's lines are in the reciprocal axes of the conventional cell, and run from Γ up to the wave that doubles the primitive cell. A point with * is interpolated, which is least sure for the lowest branches, and can make a real mode imaginary. At ζ = 0 the longitudinal modes have their shift for that direction.", "The values leave out spin–orbit coupling.", "The remaining notes are on the crystal's structure and ground state.", "The ground state's two gaps alone don't show whether spin–orbit coupling has inverted the bands."], "caution": "The crystal's structure or ground state is in some doubt; see the notes after the results.", "values": {"has_imaginary_modes": false, "highest_frequency_cm-1": 286, "optical_frequencies_at_gamma_cm-1": [93, 93, 157, 192, 192, 271, 271, 271, 286], "frequencies_at_zone_boundary_cm-1": {"Z": [22, 22, 82, 82, 117, 117, 220, 220, 244, 244, 278, 278], "M": [26, 108, 121, 121, 148, 177, 220, 227, 227, 244, 244, 272], "X": [26, 73, 87, 101, 101, 166, 213, 221, 248, 252, 256, 276], "R": [36, 55, 96, 100, 127, 166, 194, 224, 250, 259, 266, 276], "A": [71, 71, 109, 109, 157, 157, 226, 226, 247, 247, 249, 249]}, "dispersion_cm-1": {"(ζ, 0, 0)": {"ζ = 0": [0, 0, 0, 93, 102, 157, 192, 192, 271, 271, 272, 286], "ζ = 1/8*": [9, 16, 43, 92, 106, 152, 195, 197, 267, 268, 271, 285], "ζ = 1/4": [18, 43, 68, 90, 125, 140, 202, 208, 260, 260, 266, 282], "ζ = 3/8*": [24, 73, 74, 88, 123, 153, 210, 218, 251, 254, 260, 278], "ζ = 1/2": [26, 73, 87, 101, 101, 166, 213, 221, 248, 252, 256, 276]}, "(ζ, ζ, 0)": {"ζ = 0": [0, 0, 0, 93, 102, 157, 192, 192, 271, 271, 272, 286], "ζ = 1/8*": [25, 37, 51, 92, 108, 148, 199, 201, 264, 266, 267, 284], "ζ = 1/4": [53, 66, 88, 102, 129, 134, 217, 221, 247, 253, 254, 278], "ζ = 3/8*": [39, 104, 104, 124, 132, 160, 228, 236, 236, 237, 238, 274], "ζ = 1/2": [26, 108, 121, 121, 148, 177, 220, 227, 227, 244, 244, 272]}, "(0, 0, ζ)": {"ζ = 0": [0, 0, 0, 93, 93, 157, 192, 192, 271, 271, 272, 286], "ζ = 1/8*": [11, 11, 33, 91, 91, 155, 195, 195, 268, 268, 273, 285], "ζ = 1/4*": [19, 19, 65, 87, 87, 147, 203, 203, 261, 261, 274, 283], "ζ = 3/8*": [22, 22, 83, 83, 93, 135, 213, 213, 251, 251, 276, 281], "ζ = 1/2": [22, 22, 82, 82, 117, 117, 220, 220, 244, 244, 278, 278]}}, "density_of_states": {"bin_width_cm-1": 20, "percent_of_modes": [0, 3, 8, 5, 11, 9, 7, 5, 2, 1, 7, 10, 19, 12, 1]}, "mean_frequency_cm-1": 170, "mean_frequency_by_element_cm-1": {"Pt": 121, "Se": 219}, "debye_temperature_of_the_mean_frequency_K": 326, "widest_gap_cm-1": 15, "branch_groups": [{"branches": 6, "range_cm-1": [0, 177], "kinetic_energy_percent": {"Pt": 84, "Se": 16}}, {"branches": 6, "range_cm-1": [192, 286], "kinetic_energy_percent": {"Se": 84, "Pt": 16}}], "zero_point_energy_meV_per_atom": 31.6, "vibrational_free_energy_meV_per_atom": {"50 K": 31, "100 K": 26, "200 K": 6, "298 K": -25, "600 K": -162, "1000 K": -404}, "vibrational_entropy_J_per_K_mol_atoms": {"50 K": 4.6, "100 K": 12.5, "200 K": 25.6, "298 K": 34.6, "600 K": 51.4, "1000 K": 64.0}, "isochoric_heat_capacity_J_per_K_mol_atoms": {"50 K": 7.6, "100 K": 15.4, "200 K": 21.6, "298 K": 23.3, "600 K": 24.5, "1000 K": 24.8}, "isochoric_specific_heat_at_298_K_J_per_g_K": 0.17, "mean_on_site_force_constant_N_per_m": {"Pt": 218, "Se": 241}, "rms_displacement_along_one_axis_at_298_K_Å": {"Pt": 0.084, "Se": 0.079}, "rms_displacement_along_one_axis_at_0_K_Å": {"Pt": 0.031, "Se": 0.035}, "rms_displacement_by_axis_at_298_K_Å": {"Pt": {"c": 0.07, "perpendicular to c": 0.09}, "Se": {"c": 0.068, "perpendicular to c": 0.085}}}, "structure": {"cell": {"a": 3.669, "c": 6.432}, "sites": [["Pt", "2c", 0, 0.5, 0], ["Se", "2e", 0, 0, 0.25]], "relaxed_in": "r²SCAN", "starting_structure": "a calculated one, made by putting other elements into a structure from the Materials Project or the Crystallography Open Database and relaxing it with the learned potential PET-OMat"}, "ground_state": {"method": "r²SCAN", "program": "dft", "energy_above_hull_meV_per_atom": 17, "magnetic_order": "none"}, "notes_on_the_results": {"notes": ["The optical frequencies at Γ are without the shift of the longitudinal modes, which takes none above the highest.", "The zone's boundary is listed only where a wave doubles the cell. The softest mode there has 59% of its kinetic energy on Pt and 41% on Se, and moves the atoms mostly perpendicular to c. Se moves furthest.", "The remaining notes are on the crystal's structure and ground state.", "In r²SCAN, a gap as narrow as this crystal's is often half the real one, or less."]}, "run_times": {"this_property": ["r²SCAN single point, 5 runs (4 atoms, 768 k-points): 10 to 39 s each on 4 vCPUs (AMD EPYC), summing to 2.8 min.", "r²SCAN single point, 21 runs: from 14 s (8 atoms, 384 k-points) to 47 s (16 atoms, 192 k-points) on 16 vCPUs (AMD EPYC), summing to 11 min.", "r²SCAN DFPT permittivity and Born charges with their ground state (4 atoms, 392 k-points, further k-points of its own for the field's response): 71 s on 4 vCPUs (AMD EPYC).", "phonopy, phonon spectrum and thermal properties from given force constants (4 atoms): 1 s on 4 vCPUs (AMD EPYC).", "phonopy, phonon density of states from given force constants (4 atoms): 1 s on 4 vCPUs (AMD EPYC).", "phonopy, phonon dispersion from given force constants (4 atoms): 1 s on 4 vCPUs (AMD EPYC).", "Together these used 3.2 vCPU-hours."]}}